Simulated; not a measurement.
{"material": "amorphous Zn₄₀In₂₈Hf₁₈Ge₁₄ oxide", "family": "amorphous oxide semiconductors", "design": {"base": "Zn", "second": "Ge", "second_percent": 14, "third": "Hf", "third_percent": 18, "fourth": "In", "fourth_percent": 28}, "nominal_atomic_percent": {"Ge": 5.69, "Hf": 7.32, "In": 11.38, "O": 59.35, "Zn": 16.26}, "method": "One cell of this glass, which learned potentials quenched from the melt and DFT then relaxed. One cell's values scatter about the glass's. Springs kept the hot anions from pairing. So fast a quench leaves more disorder than a real glass has, and the composition may really crystallise or unmix. VASP then calculated the cells in r²SCAN+rVV10 at one k-point, without spin. A learned potential proposes how the ions follow a strain or a field, and directions in which it slides are pinned. That can leave one cell's modulus a fifth too high. The moduli are Voigt's averages, an upper bound. Neighbours are counted within 1.32 times the cation's usual distance to its three nearest anions, and their means are over the cations. The mean bond length averages each kind of bond's median. The formation energy is from the elements' crystals and molecules, with no correction. The electrons' responses are plain r²SCAN's. The spectrum is of independent electrons on a finer mesh, with the empty bands raised by HSE06's shift. Tauc's line is fitted where α is 30,000 to 200,000 per cm, and no gap is given where it ends well below the cells' lowest transitions. The index is at 633 nm, from ε∞ in a finite field, with that spectrum's dispersion.", "check_against_measurements": {"summary": "Against measurements on dense films and bulk glasses of oxides and oxynitrides, this method's mean error, and its root-mean-square error in a change, were: density 1% low and 5% (45 cases); Young's modulus 18% low and 21% (29 cases); index 1% high and 3% (34 cases); dielectric constant κ 3% low and 37% (76 cases); Tauc gap 13% low and 23% (31 cases, and 1 with no value). Over amorphous materials of all sorts, they were 1% high and 2% for 50 bond lengths, and 1% high and 13% for 53 coordination numbers. No formation energy or thermal conductivity was compared.", "properties": {"density": {"bar": "met", "least_change_taken_as_resolved": "12%"}, "Young's modulus": {"bar": "missed, with an error in a change of 21% (23% among films), against a bar of 11% and 64% for predicting no change", "least_change_taken_as_resolved": "26%"}, "refractive index": {"bar": "missed, with an error in a change of 4.1% among films, against a bar of 3.5% and 19% for predicting no change", "least_change_taken_as_resolved": "7%"}, "dielectric constant κ": {"bar": "missed, with an error in a change of 37% (45% among films), against a bar of 15% and 90% for predicting no change", "least_change_taken_as_resolved": "57%"}, "mean bond length": {"bar": "missed, with an error in a change of 2.7% among films, against a bar of 2% and 22% for predicting no change", "least_change_taken_as_resolved": "4%"}, "mean coordination number": {"bar": "missed, with an error in a change of 13% (15% among films), against a bar of 10% and 69% for predicting no change", "least_change_taken_as_resolved": "17%"}}}, "atoms_in_the_cell": {"Ge": 6, "Hf": 7, "In": 12, "O": 60, "Zn": 16}, "density_g_per_cm3": 6.88, "youngs_modulus_gpa": 101.274, "mean_coordination": 5.146, "mean_bond_length_angstrom": 2.052, "formation_energy_ev_per_atom": -2.114, "static_dielectric_constant": 17.041, "refractive_index": 2.047, "bulk_modulus_gpa": 87.224, "shear_modulus_gpa": 38.758, "electronic_dielectric_constant": 4.035, "hse06_gap_between_levels_at_gamma_ev": 3.142, "failures": [], "structure_from_the_learned_potential": {"cubic_cell_side_angstrom": 10.726, "positions_angstrom": {"Ge": [[0.321, 8.869, 1.793], [7.986, 9.304, 0.313], [0.085, 0.721, 6.388], [9.235, 0.425, 3.697], [4.746, 8.181, 4.899], [1.805, 8.65, 7.435]], "Hf": [[7.774, 3.777, 3.643], [8.71, 6.046, 0.928], [3.266, 9.231, 10.133], [3.823, 0.279, 5.98], [2.2, 1.469, 0.749], [5.391, 5.177, 6.54], [7.961, 5.267, 8.704]], "In": [[2.707, 3.272, 6.387], [5.995, 8.505, 7.714], [0.782, 3.008, 3.883], [3.038, 4.464, 9.492], [0.698, 6.81, 9.616], [4.441, 2.498, 3.656], [5.702, 1.202, 0.987], [8.211, 1.271, 8.905], [3.205, 9.852, 2.647], [9.317, 2.343, 0.844], [8.149, 6.858, 5.332], [2.886, 6.742, 1.783]], "O": [[10.399, 1.335, 4.766], [7.622, 5.608, 2.581], [3.435, 2.498, 1.862], [6.269, 8.104, 3.907], [1.068, 10.025, 6.06], [3.98, 0.397, 0.115], [1.316, 8.327, 0.326], [7.345, 2.03, 10.718], [2.042, 5.609, 0.167], [1.622, 7.416, 6.196], [8.959, 3.356, 8.495], [7.097, 10.302, 1.417], [7.884, 2.599, 5.227], [4.854, 7.137, 6.305], [6.159, 3.127, 2.46], [6.32, 6.412, 8.326], [3.093, 9.885, 7.665], [2.559, 1.811, 4.756], [0.967, 5.056, 8.369], [4.715, 3.307, 10.039], [1.325, 4.473, 5.406], [3.413, 9.389, 4.648], [4.013, 6.872, 3.752], [9.046, 5.521, 6.872], [9.329, 6.498, 9.662], [6.526, 1.043, 7.798], [3.863, 8.515, 1.202], [9.748, 4.225, 3.661], [1.585, 8.229, 2.97], [7.243, 5.047, 10.566], [0.184, 8.748, 8.35], [4.214, 4.226, 5.042], [1.475, 10.589, 1.798], [5.376, 9.633, 6.044], [7.395, 7.693, 0.627], [9.34, 0.315, 7.205], [9.832, 4.363, 0.678], [8.002, 9.746, 9.341], [1.691, 5.246, 2.853], [6.598, 3.969, 7.583], [4.881, 5.946, 1.112], [0.68, 2.49, 1.835], [1.792, 10.718, 9.869], [2.503, 7.721, 8.839], [6.871, 5.218, 5.022], [8.689, 1.789, 2.724], [10.113, 7.04, 4.848], [3.721, 1.783, 7.491], [7.804, 8.288, 6.735], [5.206, 1.484, 5.29], [7.843, 10.563, 4.546], [10.133, 9.688, 3.288], [1.779, 2.786, 9.909], [4.931, 0.333, 2.831], [10.128, 7.193, 1.829], [10.069, 1.333, 9.93], [9.727, 9.574, 0.668], [0.923, 2.008, 7.251], [5.123, 8.643, 9.538], [3.754, 4.651, 7.597]], "Zn": [[0.682, 8.525, 4.717], [9.122, 9.105, 7.732], [0.989, 4.334, 1.192], [2.29, 1.224, 8.571], [6.512, 9.95, 3.268], [6.978, 0.959, 5.921], [8.466, 3.632, 6.61], [10.617, 5.979, 3.341], [0.314, 5.81, 6.565], [10.701, 10.18, 9.818], [2.777, 5.58, 4.535], [5.751, 6.982, 10.383], [5.896, 6.544, 2.702], [5.741, 4.141, 0.734], [0.128, 3.287, 8.837], [5.431, 2.498, 8.432]]}}, "structure_relaxed_by_dft": {"cubic_cell_side_angstrom": 10.695, "positions_angstrom": {"Ge": [[0.328, 8.852, 1.779], [7.955, 9.274, 0.3], [0.095, 0.715, 6.369], [9.206, 0.424, 3.687], [4.75, 8.18, 4.886], [1.853, 8.593, 7.392]], "Hf": [[7.754, 3.75, 3.632], [8.688, 6.034, 0.933], [3.267, 9.201, 10.109], [3.803, 0.298, 5.96], [2.174, 1.467, 0.741], [5.373, 5.186, 6.543], [7.941, 5.251, 8.678]], "In": [[2.683, 3.284, 6.385], [5.996, 8.532, 7.7], [0.788, 3.011, 3.874], [3.055, 4.453, 9.499], [0.698, 6.789, 9.588], [4.417, 2.522, 3.654], [5.67, 1.22, 0.982], [8.188, 1.256, 8.864], [3.196, 9.835, 2.645], [9.284, 2.329, 0.83], [8.083, 6.852, 5.259], [2.887, 6.716, 1.793]], "O": [[10.386, 1.328, 4.743], [7.609, 5.598, 2.599], [3.429, 2.496, 1.848], [6.295, 8.057, 3.907], [1.1, 9.991, 6.047], [3.958, 0.398, 0.118], [1.328, 8.303, 0.311], [7.322, 2.023, 10.675], [2.035, 5.596, 0.18], [1.666, 7.356, 6.136], [8.924, 3.342, 8.471], [7.066, 10.285, 1.394], [7.873, 2.565, 5.209], [4.844, 7.148, 6.306], [6.146, 3.116, 2.452], [6.295, 6.392, 8.289], [3.125, 9.853, 7.641], [2.544, 1.793, 4.751], [0.948, 5.052, 8.338], [4.711, 3.269, 10.025], [1.283, 4.461, 5.412], [3.388, 9.366, 4.645], [4.015, 6.866, 3.747], [8.98, 5.513, 6.838], [9.29, 6.506, 9.64], [6.487, 0.986, 7.79], [3.865, 8.493, 1.213], [9.722, 4.216, 3.637], [1.588, 8.195, 2.957], [7.215, 5.044, 10.544], [0.214, 8.688, 8.299], [4.166, 4.248, 5.042], [1.456, 10.552, 1.784], [5.384, 9.641, 5.997], [7.368, 7.664, 0.642], [9.323, 0.287, 7.187], [9.799, 4.349, 0.647], [7.99, 9.69, 9.285], [1.696, 5.224, 2.871], [6.571, 3.949, 7.571], [4.854, 5.916, 1.108], [0.67, 2.479, 1.829], [1.785, 10.676, 9.832], [2.534, 7.671, 8.809], [6.822, 5.174, 5.008], [8.655, 1.787, 2.712], [10.068, 7.045, 4.851], [3.704, 1.79, 7.473], [7.776, 8.263, 6.69], [5.186, 1.526, 5.289], [7.819, 10.514, 4.533], [10.108, 9.656, 3.277], [1.782, 2.783, 9.876], [4.919, 0.342, 2.834], [10.11, 7.174, 1.823], [10.049, 1.319, 9.89], [9.697, 9.546, 0.654], [0.914, 2.018, 7.233], [5.128, 8.629, 9.527], [3.737, 4.651, 7.596]], "Zn": [[0.681, 8.512, 4.697], [9.126, 9.022, 7.677], [0.977, 4.33, 1.203], [2.278, 1.218, 8.543], [6.492, 9.913, 3.241], [6.937, 0.928, 5.904], [8.428, 3.621, 6.583], [10.599, 5.978, 3.353], [0.265, 5.793, 6.544], [10.665, 10.13, 9.759], [2.729, 5.644, 4.598], [5.732, 6.942, 10.348], [5.859, 6.49, 2.72], [5.728, 4.124, 0.736], [0.121, 3.292, 8.828], [5.416, 2.473, 8.404]]}}, "run_times": ["melt and quench on the learned potential PET-MAD-S 1.6 (with VASP's single points, to correct its pressure), 6 runs (96 to 103 atoms): 2,587 to 4,317 s each on 16 vCPUs (AMD EPYC).", "r²SCAN+rVV10 relaxation in VASP, 6 runs (96 to 103 atoms): 2,236 to 7,060 s each on 16 vCPUs (AMD EPYC, Intel Xeon).", "r²SCAN response to a field in VASP, 4 runs (96 to 103 atoms): 1,160 to 2,224 s each on 16 vCPUs (AMD EPYC, Intel Xeon).", "r²SCAN+rVV10 force constants in VASP, 4 runs (96 to 103 atoms): 1,533 to 3,074 s each on 16 vCPUs (AMD EPYC, Intel Xeon).", "r²SCAN+rVV10 elastic constants in VASP, 6 runs (96 to 103 atoms): 2,515 to 10,385 s each on 16 vCPUs (AMD EPYC).", "HSE06 levels in VASP, 4 runs (96 to 103 atoms): 276 to 534 s each on 16 vCPUs (AMD EPYC, Intel Xeon).", "r²SCAN optical spectrum in VASP, 4 runs (96 to 103 atoms): 1,108 to 2,707 s each on 16 vCPUs (AMD EPYC)."]}